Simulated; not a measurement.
{"material": "amorphous SiO₂/largely crystalline HfO₂ with an oxide layer of 50% Bi and 50% Ge", "family": "dipole layers between amorphous silica and largely crystalline hafnia", "design": {"dopant": "Ge", "codopant": "Bi", "share": 50}, "added_cations_1e14_per_cm2": {"Bi": 3.63, "Ge": 3.63}, "method": "Learned potentials made this structure. NEP89 quenched the two films, and PET-MAD relaxed them, and then, with every mass set to 25 u, melted the middle of the stack at 5000 K, held it at 3200 K for 4.5 ps, cooled it to 1400 K in 9 ps and then to 100 K, and relaxed it. r²SCAN at 500 eV (PAW, Γ point, dipole correction) then relaxed it for up to 12 steps, towards 0.12 eV/Å. Atoms tagged 0 stayed where the potentials put them, and those tagged 2 moved as one body. The undoped stacks' and crystalline oxides' values were calculated beforehand in the DFT code, with the same PAW files. A threshold shift is the vacuum step of a blank, which is the same stack with a layer of HfO₂, less this stack's.", "check_against_measurements": "This method missed its check: for six elements, differences between mean shifts were 0.32 V off, where 0.25 was allowed and predicting no change gives 0.44. That supports a large change's direction, and not its size. The other quantities are unchecked. No measured shift was compared for Bi. No measured shift was compared for Ge.", "limits": "There is no silicon channel, gate metal or fixed charge, and the layer was put at the interface by hand. The potentials have no explicit long-range electrostatics. PET-MAD's energies favour large dipoles more than r²SCAN's do, so it probably exaggerates differences between layers. The slab's free faces can set its gap. The melt's height is fixed by an assumed volume for each oxide, which the added thickness mostly repeats.", "note": "This is one small glass. Its step scatters from glass to glass by 0.6 to 1.2 V, depending on the layer, so only the mean of many is a prediction. A state's shares are as the DFT code divides it among the atoms, and another division would give other shares.", "zero_of_the_shifts": "The blank only adds HfO₂ to HfO₂, which should shift nothing, yet its vacuum step lies 0.26 ± 0.05 V from that of the stack with no layer, for an unknown cause. So the zero of these shifts is unsure by about that much, and those from the blank were mostly more negative than the measured ones.", "threshold_shift_of_all_cells_V": {"mean": -0.493, "standard_error": 0.067, "cells": 128, "mean_from_the_stack_with_no_layer": -0.228}, "r2SCAN": {"vacuum_step_hafnia_less_silica_eV": -0.326, "slab_gap_eV": 3.408, "highest_filled_state_shares": {"O": 0.93, "Si": 0.0, "Hf": 0.06, "Ge": 0.0, "Bi": 0.01}, "lowest_empty_state_shares": {"O": 0.46, "Si": 0.02, "Hf": 0.03, "Ge": 0.05, "Bi": 0.44}, "threshold_shift_V": -1.377, "largest_force_left_eV_per_angstrom": 0.044, "dopants": {"Bi": {"effective_coordination_number": 3.5, "oxygen_bond_angstrom": 2.167, "share_of_its_oxygens_on_Si": 0.33, "share_of_its_oxygens_on_Hf": 0.53}, "Ge": {"effective_coordination_number": 4.17, "oxygen_bond_angstrom": 1.777, "share_of_its_oxygens_on_Si": 0.4, "share_of_its_oxygens_on_Hf": 0.4}}, "Si_O_Si_bridges": 42, "oxygens_on_one_Si": 12, "O_O_bonds": 0}, "structure_from_the_learned_potentials": {"cell_angstrom": [10.5, 10.5, 29.0], "elements": "O O O O O Si Si Si Si O Si Si O O O O O O O O Si Si O O Si Si O O O O Si O O Si Si O O Si O O Si Si Si Si O Si O O O O O O Si Si O O O Si O O O O O Si O O O O O Si O O Hf O Hf Hf Hf Hf O O O O O O O O O O O Hf O O O O O O O O O O O O O O Hf Hf Hf O O O O O Hf Hf Hf O O O O O Hf Hf Hf Hf Hf Hf O Hf O Hf Hf O O O O O Hf Hf O O Hf O O O O Ge Ge O Ge O O O Ge O O O O O O O O Bi Bi Bi Bi O", "tags": "0110100111100100111001010110001111000011111110111000011100000000001110012211112111212112212221211212122112122121212112121221222211221111212221121111111111111111111111", "positions_angstrom": [[1.5, 6.109, 8.393], [1.566, 4.938, 13.813], [1.466, 9.969, 11.555], [9.453, 1.032, 5.066], [3.643, 8.024, 12.226], [4.208, 8.184, 6.071], [9.647, 2.476, 5.861], [9.07, 5.786, 10.907], [2.014, 9.834, 10.065], [4.838, 5.801, 11.91], [7.417, 3.98, 9.275], [3.072, 6.487, 8.259], [7.533, 4.379, 7.762], [8.468, 4.59, 15.892], [8.498, 3.562, 5.447], [2.8, 2.696, 7.385], [2.011, 0.954, 9.552], [2.14, 2.515, 12.407], [6.074, 8.639, 13.537], [9.347, 2.106, 7.424], [7.524, 4.675, 6.176], [0.984, 6.091, 12.81], [7.769, 8.031, 7.504], [6.402, 3.786, 12.314], [6.704, 9.218, 7.534], [0.372, 7.269, 8.724], [7.59, 6.137, 11.551], [3.265, 4.152, 5.3], [8.193, 6.123, 5.791], [9.105, 8.671, 5.264], [8.094, 5.992, 16.576], [8.034, 1.741, 11.732], [8.851, 0.513, 9.618], [7.503, 1.19, 10.325], [9.963, 10.041, 5.577], [0.976, 9.902, 5.058], [5.645, 8.907, 6.349], [2.952, 1.328, 8.249], [3.65, 9.586, 10.201], [6.605, 1.56, 13.827], [6.244, 5.172, 11.477], [3.592, 6.691, 11.353], [1.822, 3.304, 13.786], [7.391, 2.671, 12.93], [9.775, 6.847, 9.868], [2.338, 2.895, 5.828], [6.112, 0.35, 10.597], [3.7, 6.734, 9.74], [10.101, 5.578, 12.131], [3.351, 7.867, 7.424], [0.69, 3.065, 5.696], [9.98, 10.101, 7.199], [4.397, 5.188, 5.939], [5.006, 10.187, 9.576], [5.856, 9.022, 8.891], [6.151, 4.75, 9.911], [5.934, 4.643, 5.736], [2.359, 10.478, 5.673], [3.961, 5.355, 7.507], [3.424, 9.337, 5.251], [2.252, 0.192, 7.305], [2.692, 1.472, 5.078], [4.458, 0.77, 8.513], [8.807, 7.499, 6.397], [10.143, 7.243, 7.261], [4.354, 6.725, 5.324], [1.182, 8.649, 9.24], [8.778, 4.388, 10.091], [7.118, 2.401, 9.349], [9.003, 0.622, 7.981], [7.481, 0.161, 7.551], [2.085, 6.147, 11.627], [3.893, 5.038, 23.514], [5.043, 3.287, 23.938], [7.884, 8.424, 19.782], [0.232, 3.15, 18.553], [0.059, 6.792, 18.578], [5.576, 10.291, 17.794], [10.293, 3.297, 23.942], [0.39, 9.318, 16.02], [1.649, 5.243, 18.196], [7.64, 0.503, 18.068], [2.601, 3.295, 23.889], [0.015, 10.43, 13.654], [5.364, 5.039, 22.124], [5.117, 1.136, 19.216], [8.92, 2.736, 19.418], [5.362, 8.54, 22.122], [10.29, 10.296, 23.937], [3.204, 1.636, 19.737], [7.848, 10.294, 23.888], [7.89, 8.544, 21.93], [5.364, 1.542, 22.119], [2.107, 10.336, 20.169], [2.598, 10.292, 23.885], [6.649, 3.46, 20.289], [2.623, 9.164, 14.652], [2.642, 1.547, 21.93], [7.154, 5.654, 17.925], [2.64, 8.546, 21.925], [5.762, 1.263, 16.378], [5.04, 10.291, 23.935], [5.038, 6.789, 23.937], [2.38, 2.54, 18.042], [5.294, 6.803, 18.509], [1.228, 10.297, 22.412], [9.408, 10.23, 17.226], [7.891, 5.043, 21.933], [10.289, 6.793, 23.938], [9.381, 6.891, 16.921], [7.846, 6.797, 23.888], [6.672, 8.441, 18.145], [6.482, 3.291, 22.413], [7.303, 1.622, 19.791], [1.232, 3.297, 22.414], [4.25, 8.731, 18.566], [4.4, 4.909, 18.279], [7.893, 1.546, 21.931], [2.879, 2.963, 14.961], [7.85, 3.294, 23.889], [2.936, 4.894, 19.865], [3.891, 8.54, 23.511], [9.141, 8.544, 23.516], [8.022, 4.965, 19.753], [6.478, 6.79, 22.413], [9.144, 5.043, 23.517], [2.597, 6.796, 23.881], [3.896, 1.54, 23.513], [9.553, 8.937, 18.724], [3.07, 8.714, 16.678], [6.479, 10.292, 22.412], [0.112, 8.546, 22.126], [1.331, 3.349, 20.258], [3.935, 3.302, 20.365], [8.749, 1.671, 15.819], [9.097, 6.786, 20.017], [9.145, 1.546, 23.517], [2.656, 8.411, 19.843], [0.114, 1.549, 22.126], [2.642, 5.041, 21.928], [1.227, 6.795, 22.409], [6.937, 10.179, 20.381], [0.099, 1.097, 17.897], [0.112, 5.045, 22.124], [3.923, 6.715, 20.007], [0.827, 9.072, 14.329], [7.146, 1.056, 15.418], [6.603, 6.723, 20.215], [6.556, 8.475, 15.197], [5.116, 9.155, 15.97], [9.723, 4.902, 18.658], [3.379, 0.116, 17.26], [9.482, 3.258, 15.252], [4.008, 6.92, 16.687], [8.558, 3.398, 13.698], [1.348, 6.852, 20.303], [0.681, 7.459, 13.636], [1.709, 8.078, 18.033], [7.747, 9.804, 15.568], [7.091, 6.875, 15.58], [0.3, 3.379, 16.479], [0.383, 1.278, 12.058], [4.278, 9.676, 13.177], [1.853, 1.436, 16.29], [3.092, 4.933, 16.624], [0.341, 2.637, 14.107]]}, "structure_after_r2SCAN": {"cell_angstrom": [10.5, 10.5, 29.0], "elements": "O O O O O Si Si Si Si O Si Si O O O O O O O O Si Si O O Si Si O O O O Si O O Si Si O O Si O O Si Si Si Si O Si O O O O O O Si Si O O O Si O O O O O Si O O O O O Si O O Hf O Hf Hf Hf Hf O O O O O O O O O O O Hf O O O O O O O O O O O O O O Hf Hf Hf O O O O O Hf Hf Hf O O O O O Hf Hf Hf Hf Hf Hf O Hf O Hf Hf O O O O O Hf Hf O O Hf O O O O Ge Ge O Ge O O O Ge O O O O O O O O Bi Bi Bi Bi O", "tags": "0110100111100100111001010110001111000011111110111000011100000000001110012211112111212112212221211212122112122121212112121221222211221111212221121111111111111111111111", "positions_angstrom": [[1.5, 6.109, 8.393], [1.505, 4.64, 13.945], [1.443, 9.896, 11.539], [9.453, 1.032, 5.066], [3.615, 8.021, 12.189], [4.208, 8.184, 6.071], [9.647, 2.476, 5.861], [9.173, 5.716, 10.923], [2.016, 9.834, 10.06], [4.959, 5.844, 11.941], [7.464, 3.979, 9.286], [3.072, 6.487, 8.259], [7.533, 4.379, 7.762], [8.289, 4.299, 16.167], [8.498, 3.562, 5.447], [2.8, 2.696, 7.385], [2.012, 0.954, 9.549], [2.076, 2.191, 12.681], [5.925, 8.364, 13.793], [9.347, 2.106, 7.424], [7.524, 4.675, 6.176], [1.042, 5.836, 12.939], [7.769, 8.031, 7.504], [6.467, 3.776, 12.436], [6.704, 9.218, 7.534], [0.382, 7.273, 8.727], [7.72, 6.073, 11.616], [3.265, 4.152, 5.3], [8.193, 6.123, 5.791], [9.105, 8.671, 5.264], [7.979, 5.73, 16.839], [7.995, 1.714, 11.798], [8.853, 0.524, 9.624], [7.507, 1.195, 10.358], [9.963, 10.041, 5.577], [0.976, 9.902, 5.058], [5.645, 8.907, 6.349], [2.952, 1.328, 8.249], [3.64, 9.564, 10.172], [6.597, 1.464, 13.945], [6.348, 5.149, 11.56], [3.636, 6.628, 11.409], [1.744, 3.013, 14.039], [7.392, 2.597, 13.062], [9.831, 6.827, 9.902], [2.338, 2.895, 5.828], [6.118, 0.351, 10.585], [3.645, 6.673, 9.78], [10.225, 5.399, 12.095], [3.351, 7.867, 7.424], [0.69, 3.065, 5.696], [9.98, 10.101, 7.199], [4.397, 5.188, 5.939], [5.0, 10.183, 9.586], [5.854, 9.023, 8.886], [6.236, 4.743, 9.989], [5.934, 4.643, 5.736], [2.359, 10.478, 5.673], [3.961, 5.355, 7.507], [3.424, 9.337, 5.251], [2.252, 0.192, 7.305], [2.692, 1.472, 5.078], [4.458, 0.77, 8.513], [8.807, 7.499, 6.397], [10.143, 7.243, 7.261], [4.354, 6.725, 5.324], [1.181, 8.657, 9.207], [8.856, 4.366, 10.045], [7.148, 2.407, 9.373], [9.003, 0.622, 7.981], [7.481, 0.161, 7.551], [2.235, 5.942, 11.852], [3.738, 4.834, 23.798], [4.888, 3.083, 24.223], [7.74, 8.224, 20.059], [0.083, 2.918, 18.832], [-0.073, 6.584, 18.863], [5.453, 10.087, 18.008], [10.137, 3.093, 24.227], [0.237, 9.057, 16.211], [1.543, 5.029, 18.481], [7.502, 0.289, 18.304], [2.445, 3.091, 24.174], [-0.019, 10.069, 13.736], [5.208, 4.834, 22.409], [4.968, 0.932, 19.432], [8.783, 2.489, 19.682], [5.207, 8.336, 22.407], [10.134, 10.092, 24.222], [3.077, 1.44, 20.051], [7.692, 10.09, 24.172], [7.734, 8.34, 22.215], [5.208, 1.337, 22.404], [2.0, 10.135, 20.425], [2.443, 10.088, 24.17], [6.52, 3.25, 20.566], [2.533, 8.848, 14.875], [2.487, 1.343, 22.215], [7.042, 5.443, 18.199], [2.485, 8.341, 22.21], [5.66, 0.994, 16.501], [4.885, 10.086, 24.22], [4.882, 6.584, 24.222], [2.244, 2.291, 18.328], [5.163, 6.593, 18.792], [1.073, 10.092, 22.697], [9.251, 10.002, 17.455], [7.736, 4.838, 22.217], [10.133, 6.589, 24.223], [9.298, 6.59, 17.17], [7.691, 6.593, 24.173], [6.541, 8.23, 18.413], [6.326, 3.087, 22.697], [7.149, 1.41, 20.054], [1.076, 3.093, 22.699], [4.113, 8.523, 18.812], [4.288, 4.677, 18.59], [7.737, 1.342, 22.216], [2.783, 2.693, 15.234], [7.695, 3.09, 24.174], [2.807, 4.69, 20.166], [3.735, 8.336, 23.795], [8.986, 8.339, 23.8], [7.885, 4.762, 20.045], [6.322, 6.586, 22.698], [8.989, 4.839, 23.801], [2.441, 6.591, 24.166], [3.741, 1.336, 23.798], [9.395, 8.708, 18.955], [2.951, 8.455, 16.939], [6.324, 10.088, 22.697], [-0.043, 8.341, 22.41], [1.201, 3.129, 20.528], [3.802, 3.102, 20.678], [8.649, 1.435, 15.995], [8.953, 6.587, 20.287], [8.989, 1.342, 23.802], [2.53, 8.206, 20.115], [-0.041, 1.345, 22.411], [2.486, 4.836, 22.213], [1.071, 6.59, 22.694], [6.788, 9.977, 20.649], [-0.067, 0.858, 18.135], [-0.043, 4.84, 22.408], [3.789, 6.521, 20.284], [0.737, 8.765, 14.549], [7.052, 0.854, 15.54], [6.465, 6.522, 20.489], [6.447, 8.227, 15.447], [5.011, 8.875, 16.236], [9.61, 4.679, 19.003], [3.288, -0.121, 17.409], [9.391, 3.038, 15.496], [3.878, 6.661, 16.973], [8.571, 3.254, 13.88], [1.209, 6.66, 20.581], [0.661, 7.157, 13.814], [1.575, 7.877, 18.304], [7.629, 9.587, 15.74], [7.012, 6.638, 15.829], [0.162, 3.19, 16.762], [0.309, 1.038, 12.266], [4.178, 9.474, 13.462], [1.732, 1.196, 16.567], [2.989, 4.667, 16.935], [0.276, 2.348, 14.406]]}, "run_times": ["melt and quench of 2 cells with the learned potential PET-MAD, 64 runs (166 atoms): 2,166 to 7,622 s each on 4 vCPUs (AMD EPYC, Intel Xeon).", "r²SCAN relaxation, 128 runs (166 atoms): 136 to 1,329 s each on 16 vCPUs (AMD EPYC, Intel Xeon).", "HSE06 single point, 4 runs (166 atoms): 404 to 640 s each on 16 vCPUs (AMD EPYC, Intel Xeon)."]}